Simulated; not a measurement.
{"formula": "IrBiSb", "space_group": "P2_1/c", "property": "Mössbauer parameters", "of": {"nucleus": "193Ir"}, "method": {"name": "r²SCAN", "program": "dft", "known_error": "These runs use's own PAW data, which differ from the ground state's."}, "notes": ["Spin–orbit coupling is left out, which can move the gradients at and beside Ir, Bi and Sb. In our tests it moved some heavy elements' by next to nothing, and Bi's in Bi₂Se₃ by over half.", "The remaining notes are on the crystal's structure and ground state.", "The crystal lies 73 meV per atom above another structure of this formula, one from Alexandria in space group P2_1/c too but with its atoms arranged differently."], "values": {"sites": {"Ir": {"isomer_shift_mm_per_s": -0.57, "quadrupole_splitting_mm_per_s": 2.65, "Vzz_1e21_V_per_m2": 16.4, "asymmetry": 0.56, "Vzz_axis": "at 53° to its shortest bond (to Sb)"}}}, "structure": {"cell": {"a": 6.6, "b": 5.805, "c": 7.591, "beta": 96.49}, "sites": [["Ir", "4e", 0.214, 0.0007, 0.116], ["Bi", "4e", 0.4345, 0.731, 0.8992], ["Sb", "4e", 0.0628, 0.1861, 0.3891]], "relaxed_in": "r²SCAN", "starting_structure": "a calculated one from the Alexandria database"}, "ground_state": {"method": "r²SCAN", "program": "dft", "energy_above_hull_meV_per_atom": 73, "magnetic_order": "none"}, "notes_on_the_results": {"notes": ["The parameters are for atoms at rest. Velocities are for the γ ray of 73 keV. The splitting has the sign of eQVzz, for the ground level's tabulated quadrupole moment Q of +751 mb (Stone, IAEA, INDC(NDS)-0833, 2021).", "By Löwdin's projections in the DFT code, Ir's d orbitals hold 8.18 electrons, and dxy + dx²−y² − (dxz + dyz)/2 − dz² is +0.07, with z along the axis of Vzz. These counts move charge from anions to cations, so they compare only between sites with like neighbours, and to about 0.03 electron. A positive imbalance makes Vzz more positive, but uneven p orbitals, which aren't counted, often outweigh it.", "The isomer shift is against Ir metal, from the density at the nucleus by a straight line that is fitted to the measured shifts of 7 sites. So few sites make the known error itself unsure, and five of them are complex ions, which we calculated in salts of our own choice."]}, "run_times": {"this_property": ["r²SCAN single point with electric field gradients (12 atoms, 630 k-points): 62 s on 16 vCPUs (Intel Xeon).", "r²SCAN single point with electric field gradients on a coarser k-mesh as a check (12 atoms, 336 k-points): 64 s on 4 vCPUs (Intel Xeon).", "r²SCAN single point (12 atoms, 336 k-points): 37 s on 16 vCPUs (Intel Xeon).", "Together these used 31 vCPU-minutes."]}}